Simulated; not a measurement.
{"film": "amorphous In–Ga–Zn oxide (In:Ga:Zn = 3:2:1)", "defect": "an oxygen vacancy", "method": "Plane-wave PAW DFT in VASP 6.6.1, with the potentials In_d, Ga_d_GW, Zn, O and H, at 450 eV, in a periodic amorphous cell of about 72 metal atoms, made self-consistent at the one k-point (¼, ¼, ¼). Each run begins with a rough one in PBEsol, which in a charged cell gives a BRMIX warning, as it starts from neutral atoms. Every run is a single point at a structure that r²SCAN relaxed in our DFT code, in a cell that a learned potential had quenched. A defect's structure is a minimum from a search about one site. It needn't be the lowest there, nor its charge the stable one. The cell has one defect for about 100 O, and a uniform background cancels any charge. Its O are matched to the perfect film's by the least movement, which also names any vacant site, and a distance from the defect is from the nearest of that site and its H. r²SCAN and LAK are meta-GGAs, and HSE06 is a screened hybrid. A quadrupole coupling, as NMR sees it, is C_Q = eQV_zz/h, where V_zz is the largest principal value in size of the electric field gradient at the nucleus, with the atoms at rest and no spin. η is that tensor's asymmetry, from 0 to 1, and near 1 the sign of C_Q means little. Q is 2.85783 for ²H, −25.58 for ¹⁷O, 772 for ¹¹⁵In, 107 for ⁷¹Ga and 122 for ⁶⁷Zn, in mb (Pyykkö, Mol. Phys. 116, 1328, 2018), the last good to 8%. The cores are frozen, so their polarisation is left out. The atoms described are any H, any hydroxyl's O, the nearest metal to any H on metal and, where electrons are trapped, the nearby metal or pair of metals whose spheres gain most s electrons in r²SCAN. Beside an H, those must also match the metals that hold the electrons in our DFT code. If that leaves no O or no metal, the most changed one is added, which is that within 4 Å whose 1s level the defect moves most, up or down. In, Ga and Zn count as bonded to O within 2.65, 2.35 and 2.5 Å, and to H within 2.45, 2.2 and 2.25, and H to O within 1.3.", "film's_making": "The film is modelled by 8 cubic, periodic and stoichiometric cells of 174 atoms, with no surface and no hydrogen of their own. A learned potential cooled each from a melt, at 10 K/ps from 1,900 to 700 K, at no pressure. r²SCAN relaxed the cells to zero pressure, though a cube keeps a shear stress of about 1 GPa, and aged them: it put a vacancy (neutral, and +2) or a proton at each O, or a hydride beside each metal atom, relaxed, undid that and relaxed again, and kept any form that was over 0.04 eV lower with no O–O or metal–metal bond. A wider search can still find lower ones. A sputtered or ALD film isn't made so, and its structure may differ.", "known_errors": "Against PySCF's r²SCAN with all electrons in 11 small molecules, the gradients at In, Ga and Zn were on average 10 to 12% too small with the usual potentials, and 2 to 4% with semicore ones, which free the next s and p shells. With either they were about 4% too small at O, and 3% too large at H. In four cells of amorphous InGaZnO₄, semicore potentials raised In's by 10%, Ga's by 9% and Zn's by 4%. No value here is corrected for that. In five defects' cells with the usual potentials, a cutoff of 600 eV or four k-points moved an element's in r²SCAN by under 1% on average. No larger cell was tried, and no second code has repeated a film.", "lab_check": "Against seven measured couplings of Zn, Ga and O in crystalline oxides and hydroxides, r²SCAN's median miss was 20%, which misses our bar of 15%, LAK's 20% and HSE06's 18%. r²SCAN's were 20 to 26% too small at three Ga, 43% at the one Zn, and up to 17% too large at three O. With semicore potentials, which we tried afterwards, its median miss was 18%. We found none at In or H, or in a film.", "series": "Quadrupole couplings: oxygen vacancies in amorphous In–Ga–Zn oxide (In:Ga:Zn = 3:2:1)", "cell": {"name": "cell 6, site 108, from a later search", "atoms_with_no_defect": "In36 Ga24 Zn12 O102", "side_Å": 13.09, "film's_density_g/cm³": 6.15}, "charge": "+2", "metals_about_the_vacant_site_in_the_perfect_film": "InGa2", "atoms_within_4_Å_of_the_defect_or_described_below,_by_their_numbers_in_this_cell,_xyz_in_Å": "the vacant site: 0.00 0.00 0.00; O 122: 0.85 -0.26 1.16; Ga 49: -0.95 -0.72 1.23; O 136: -2.31 -0.44 -0.03; In 17: 2.00 -1.32 -0.29; O 115: 1.41 0.13 -2.33; O 88: -1.43 2.13 0.99; O 128: 1.60 2.34 0.57; Ga 55: -0.06 2.94 0.10; O 137: 0.58 -2.59 -1.28; Ga 41: 1.84 1.18 1.99; O 168: -1.08 -2.59 1.45; O 93: -1.55 -0.38 2.93; O 143: 0.01 2.85 -1.76; In 3: 0.15 -1.47 -3.09; In 29: -3.07 1.72 -0.36; O 109: 3.51 0.04 -0.72; Zn 65: 0.62 1.58 -3.47; In 0: -0.97 -3.82 -0.30", "about_this_form": ["A wider search in r²SCAN has since found a lower form at this site and charge.", "The film doesn't go back once this defect is undone, so its changes include a lasting rearrangement."], "nuclei": [{"nucleus": "¹⁷O of atom 122", "is": "the most changed O within 4 Å", "neighbours_(and_how_many_O_each_metal_has)": "Ga at 1.87 Å (4 O), Ga at 1.93 Å (4 O), In at 2.13 Å (6 O)", "from_the_defect_Å": 1.46, "in_the_perfect_film": "Ga at 1.85 Å (4 O), Ga at 1.88 Å (4 O), In at 2.20 Å (5 O)", "moved_from_there_Å": 1.41, "in_the_perfect_film_in_r²SCAN": {"C_Q_MHz": 5.5, "η": 0.54}, "C_Q_MHz": {"r²SCAN": 6.63, "LAK": 6.18, "HSE06": 6.87}, "η": {"r²SCAN": 0.5, "LAK": 0.54, "HSE06": 0.48}}, {"nucleus": "⁷¹Ga of atom 49", "is": "the most changed metal within 4 Å", "neighbours": "O at 1.84, 1.87, 1.87 and 1.89 Å; nearest metal Ga at 3.15 Å", "from_the_defect_Å": 1.72, "in_the_perfect_film": "O at 1.83, 1.84, 1.87 and 1.87 Å; nearest metal Ga at 3.08 Å", "moved_from_there_Å": 0.45, "in_the_perfect_film_in_r²SCAN": {"C_Q_MHz": -12.5, "η": 0.48}, "C_Q_MHz": {"r²SCAN": -9.4, "LAK": -9.4, "HSE06": -9.7}, "η": {"r²SCAN": 0.9, "LAK": 0.94, "HSE06": 0.9}}], "other_atoms_within_4_Å": {"columns": "the atom (and its neighbours), its distance from the defect in Å, C_Q in MHz in the perfect film in r²SCAN, the same here in r²SCAN, LAK and HSE06, and η here in r²SCAN", "rows": ["O 136 (InGa2) 2.36 5.04 4.93 4.56 5.16 0.57", "In 17 (6 O, was 5 O) 2.41 -187 -148 -148 -155 0.45", "O 115 (In2GaZn, was InGaZn) 2.73 4.60 4.73 4.40 4.89 0.94", "O 88 (In2Ga) 2.75 4.69 -3.06 -2.94 3.17 0.99", "O 128 (InGa2) 2.89 5.71 5.05 4.70 5.24 0.14", "Ga 55 (4 O) 2.94 16.4 -12.8 -12.8 -13.3 0.96", "O 137 (In3Zn) 2.95 -2.14 -1.91 -1.77 -2.08 0.87", "Ga 41 (4 O) 2.95 10.3 19.4 19.4 20.1 0.35", "O 168 (In2Ga) 3.16 4.12 4.60 4.31 4.85 0.32", "O 93 (In2GaZn, was InGaZn) 3.34 3.79 2.59 2.36 2.77 0.48", "O 143 (GaZn3) 3.35 -3.20 3.80 3.64 3.89 0.45", "In 3 (5 O) 3.42 -94 -75 -74 -79 0.73", "In 29 (5 O) 3.53 -280 -318 -315 -338 0.13", "O 109 (In2Ga) 3.58 5.86 5.95 5.55 6.20 0.26", "Zn 65 (5 O) 3.86 -17.7 20.6 21.0 20.7 0.87", "In 0 (5 O) 3.96 -145 -186 -185 -197 0.68"]}, "run_times": ["r²SCAN ground state, with core levels and field gradients, in VASP, 2 runs (173 to 174 atoms): 574 to 644 s each on 16 vCPUs (AMD EPYC, Intel Xeon).", "LAK ground state, with core levels and field gradients, in VASP (173 atoms): 751 s on 16 vCPUs (AMD EPYC).", "HSE06 ground state, with core levels and field gradients, in VASP (173 atoms): 3,110 s on 16 vCPUs (AMD EPYC)."]}